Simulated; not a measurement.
{"material": "amorphous SiO₂/largely crystalline HfO₂ with an oxide layer of 50% Sm and 50% Te", "family": "dipole layers between amorphous silica and largely crystalline hafnia", "design": {"dopant": "Sm", "codopant": "Te", "share": 50}, "added_cations_1e14_per_cm2": {"Sm": 3.63, "Te": 3.63}, "method": "Learned potentials made this structure. NEP89 quenched the two films, and PET-MAD relaxed them, and then, with every mass set to 25 u, melted the middle of the stack at 5000 K, held it at 3200 K for 4.5 ps, cooled it to 1400 K in 9 ps and then to 100 K, and relaxed it. r²SCAN in our DFT code at 500 eV (PAW, Γ point, dipole correction) then relaxed it for up to 12 steps, towards 0.12 eV/Å. Atoms tagged 0 stayed where the potentials put them, and those tagged 2 moved as one body. The undoped stacks' and crystalline oxides' values were calculated beforehand in our DFT code, with the same PAW files. A threshold shift is the vacuum step of a blank, which is the same stack with a layer of HfO₂, less this stack's. The learned potential is poor for open 4f shells, so it melted Y in place of Sm, and only the DFT relaxation tells the two apart. There Sm is trivalent, with its 4f electrons held in the core, so their levels are left out of the gap.", "check_against_measurements": "This method missed its check: for six elements, differences between mean shifts were 0.32 V off, where 0.25 was allowed and predicting no change gives 0.44. That supports a large change's direction, and not its size. The other quantities are unchecked. No measured shift was compared for Sm. No measured shift was compared for Te.", "limits": "There is no silicon channel, gate metal or fixed charge, and the layer was put at the interface by hand. The potentials have no explicit long-range electrostatics. PET-MAD's energies favour large dipoles more than r²SCAN's do, so it probably exaggerates differences between layers. The slab's free faces can set its gap. The melt's height is fixed by an assumed volume for each oxide, which the added thickness mostly repeats.", "note": "This is one small glass. Its step scatters from glass to glass by 0.6 to 1.2 V, depending on the layer, so only the mean of many is a prediction. A state's shares are as our DFT code divides it among the atoms, and another division would give other shares.", "caution": "Some of these results are doubtful; see the notes after them.", "zero_of_the_shifts": "The blank only adds HfO₂ to HfO₂, which should shift nothing, yet its vacuum step lies 0.26 ± 0.05 V from that of the stack with no layer, for an unknown cause. So the zero of these shifts is unsure by about that much, and those from the blank were mostly more negative than the measured ones.", "threshold_shift_of_all_cells_V": {"mean": -0.492, "standard_error": 0.078, "cells": 128, "mean_from_the_stack_with_no_layer": -0.228}, "r2SCAN": {"vacuum_step_hafnia_less_silica_eV": -1.851, "slab_gap_eV": 2.771, "highest_filled_state_shares": {"O": 0.95, "Si": 0.04, "Hf": 0.0, "Te": 0.0, "Sm": 0.0}, "lowest_empty_state_shares": {"O": 0.41, "Si": 0.0, "Hf": 0.04, "Te": 0.54, "Sm": 0.0}, "threshold_shift_V": 0.207, "largest_force_left_eV_per_angstrom": 0.123, "dopants": {"Sm": {"effective_coordination_number": 6.06, "oxygen_bond_angstrom": 2.352, "share_of_its_oxygens_on_Si": 0.31, "share_of_its_oxygens_on_Hf": 0.65}, "Te": {"effective_coordination_number": 3.09, "oxygen_bond_angstrom": 1.903, "share_of_its_oxygens_on_Si": 0.17, "share_of_its_oxygens_on_Hf": 0.67}}, "Si_O_Si_bridges": 44, "oxygens_on_one_Si": 8, "O_O_bonds": 0}, "structure_from_the_learned_potentials": {"cell_angstrom": [10.5, 10.5, 30.0], "elements": "O O O O O O Si Si Si O O O Si O Si Si Si Si O O O O O Si O O O Si O O Si O O O Si O O O Si O O Si O O O O O Si Si O Si O O O O O Si O O Si O Si O Si Si Si O O Si O O O O Hf Hf O Hf Hf O O Hf O O O Hf O O O O O O O Hf O Hf O O O O O Hf Hf O O O Hf Hf Hf O Hf O Hf O O O Hf O Hf O O O O O Hf O O O O O Hf O O Hf O Hf O O O Hf O O Hf Hf O Te O O O Te O O Te Sm Sm O O Sm O Sm O O Te O O O O", "tags": "1100110000001101000110000111010110110110110000010000101110000101010101111222211212222121212221212122212221121111211212122121111222121111111122121111111111111111111111", "positions_angstrom": [[9.546, 5.546, 12.723], [3.611, 5.75, 11.044], [2.245, 6.961, 6.136], [9.739, 0.756, 5.349], [0.889, 1.252, 11.272], [6.964, 9.955, 10.336], [4.377, 3.445, 6.917], [8.325, 4.834, 6.697], [2.793, 5.748, 7.064], [3.972, 4.904, 6.285], [1.731, 2.239, 8.987], [9.006, 8.667, 5.677], [4.007, 9.31, 11.316], [2.426, 9.044, 11.303], [6.05, 4.673, 8.925], [7.524, 0.235, 11.623], [5.438, 9.182, 6.753], [8.047, 7.608, 6.474], [8.058, 1.578, 7.12], [2.767, 2.857, 11.756], [4.584, 7.982, 10.57], [2.16, 9.079, 7.886], [0.265, 2.458, 6.926], [9.608, 6.411, 8.708], [4.755, 3.789, 8.477], [6.869, 3.888, 10.081], [0.959, 6.758, 11.487], [0.149, 10.314, 11.34], [3.973, 8.956, 6.078], [7.112, 10.111, 13.096], [6.451, 1.424, 6.997], [6.869, 1.683, 11.514], [3.725, 4.301, 14.064], [10.213, 9.863, 7.556], [7.929, 5.371, 13.045], [0.613, 4.019, 10.936], [1.187, 9.284, 5.479], [5.679, 6.138, 9.39], [3.9, 3.048, 12.943], [9.506, 5.06, 7.81], [9.407, 5.931, 10.214], [10.47, 5.492, 11.361], [5.422, 9.258, 8.396], [1.712, 4.614, 7.536], [3.032, 2.526, 6.803], [6.487, 8.022, 6.347], [5.645, 2.652, 6.285], [4.165, 6.562, 9.799], [9.346, 2.083, 6.26], [3.34, 6.514, 8.376], [2.411, 8.58, 6.35], [6.914, 4.845, 7.544], [7.575, 8.541, 15.196], [8.411, 7.38, 8.083], [0.289, 9.529, 9.95], [9.117, 0.255, 11.64], [1.54, 2.639, 10.687], [0.404, 7.352, 8.479], [8.251, 6.157, 5.76], [1.647, 2.975, 7.558], [6.047, 0.08, 6.194], [1.577, 8.028, 12.31], [5.942, 1.275, 8.53], [6.641, 3.265, 11.549], [10.173, 9.781, 5.935], [5.698, 10.446, 9.428], [8.738, 3.546, 5.776], [4.443, 0.12, 10.463], [0.667, 8.96, 8.5], [5.178, 3.581, 12.094], [0.4, 9.213, 12.573], [4.233, 1.685, 13.772], [5.408, 5.495, 17.108], [2.036, 4.378, 23.119], [9.033, 4.372, 23.125], [0.284, 0.236, 22.827], [0.29, 6.961, 24.22], [5.412, 5.402, 19.3], [7.398, 0.931, 15.183], [7.287, 5.487, 22.84], [9.063, 0.101, 19.146], [7.287, 0.238, 22.834], [5.539, 5.818, 24.651], [0.269, 2.958, 22.636], [3.786, 1.708, 24.22], [9.106, 4.103, 20.955], [2.034, 0.568, 24.637], [3.632, 1.092, 18.774], [5.533, 3.006, 24.604], [3.524, 6.416, 19.537], [2.044, 8.261, 24.583], [3.803, 8.21, 22.632], [0.28, 1.71, 24.219], [5.565, 1.509, 16.967], [3.794, 6.963, 24.219], [6.752, 6.309, 12.564], [9.04, 8.258, 24.597], [7.193, 4.26, 18.966], [2.04, 5.821, 24.643], [2.028, 3.008, 24.586], [5.54, 9.623, 23.115], [0.056, 7.981, 20.528], [9.036, 0.563, 24.645], [3.789, 0.238, 22.825], [5.544, 8.26, 24.595], [7.142, 8.153, 20.413], [6.27, 7.49, 16.629], [5.539, 4.372, 23.128], [4.6, 9.199, 12.82], [3.989, 8.02, 20.583], [2.012, 4.069, 20.953], [7.311, 2.91, 20.495], [5.531, 0.563, 24.643], [7.309, 9.688, 18.906], [0.716, 6.473, 19.428], [7.283, 1.709, 24.227], [3.79, 9.149, 18.928], [9.035, 9.622, 23.118], [5.662, 6.775, 20.916], [9.042, 5.816, 24.649], [3.794, 2.959, 22.638], [0.469, 3.844, 18.896], [3.791, 5.485, 22.835], [3.921, 5.361, 15.806], [8.269, 1.682, 17.874], [5.508, 9.418, 20.926], [2.009, 10.201, 16.918], [9.027, 3.006, 24.603], [7.282, 2.956, 22.642], [2.038, 9.627, 23.112], [8.96, 9.416, 20.955], [0.286, 5.484, 22.834], [2.126, 5.064, 18.91], [2.052, 8.99, 20.883], [2.095, 10.342, 19.17], [9.061, 1.604, 20.428], [8.778, 6.969, 20.249], [6.228, 7.329, 18.642], [5.332, 10.498, 18.52], [5.6, 4.05, 20.99], [0.284, 8.209, 22.634], [7.292, 6.963, 24.226], [0.363, 2.759, 20.553], [7.293, 8.207, 22.637], [9.407, 6.044, 15.734], [0.176, 9.324, 19.053], [2.492, 7.456, 13.465], [0.396, 1.211, 18.339], [0.644, 0.868, 16.5], [4.838, 6.986, 15.126], [3.909, 4.019, 18.866], [7.162, 2.374, 16.588], [9.225, 5.249, 18.937], [3.873, 2.519, 20.422], [5.462, 9.355, 16.692], [9.627, 10.176, 16.424], [4.568, 6.726, 12.772], [1.774, 1.298, 20.571], [5.193, 10.424, 14.541], [7.901, 5.449, 14.72], [6.006, 1.535, 19.872], [8.568, 9.95, 14.552], [9.651, 4.506, 16.706], [7.712, 3.815, 12.624], [2.353, 5.44, 16.92], [8.286, 6.755, 17.095]]}, "structure_after_r2SCAN": {"cell_angstrom": [10.5, 10.5, 30.0], "elements": "O O O O O O Si Si Si O O O Si O Si Si Si Si O O O O O Si O O O Si O O Si O O O Si O O O Si O O Si O O O O O Si Si O Si O O O O O Si O O Si O Si O Si Si Si O O Si O O O O Hf Hf O Hf Hf O O Hf O O O Hf O O O O O O O Hf O Hf O O O O O Hf Hf O O O Hf Hf Hf O Hf O Hf O O O Hf O Hf O O O O O Hf O O O O O Hf O O Hf O Hf O O O Hf O O Hf Hf O Te O O O Te O O Te Sm Sm O O Sm O Sm O O Te O O O O", "tags": "1100110000001101000110000111010110110110110000010000101110000101010101111222211212222121212221212122212221121111211212122121111222121111111122121111111111111111111111", "positions_angstrom": [[9.644, 5.522, 12.7], [3.577, 5.67, 10.966], [2.245, 6.961, 6.136], [9.739, 0.756, 5.349], [0.926, 1.266, 11.286], [7.009, 9.948, 10.276], [4.377, 3.445, 6.917], [8.325, 4.834, 6.697], [2.793, 5.748, 7.064], [3.972, 4.904, 6.285], [1.731, 2.239, 8.987], [9.006, 8.667, 5.677], [4.017, 9.297, 11.289], [2.429, 9.105, 11.319], [6.05, 4.673, 8.925], [7.561, 0.203, 11.578], [5.438, 9.182, 6.753], [8.047, 7.608, 6.474], [8.058, 1.578, 7.12], [2.874, 2.813, 11.603], [4.515, 7.957, 10.518], [2.16, 9.079, 7.886], [0.265, 2.458, 6.926], [9.608, 6.411, 8.708], [4.755, 3.789, 8.477], [6.905, 3.846, 10.03], [0.995, 6.799, 11.428], [0.177, 10.332, 11.325], [3.973, 8.956, 6.078], [7.178, 9.981, 13.006], [6.451, 1.424, 6.997], [6.861, 1.639, 11.538], [3.651, 4.271, 13.87], [10.213, 9.863, 7.556], [8.005, 5.355, 12.919], [0.688, 4.026, 10.92], [1.187, 9.284, 5.479], [5.683, 6.129, 9.409], [3.949, 3.018, 12.811], [9.506, 5.06, 7.81], [9.44, 5.913, 10.213], [10.551, 5.498, 11.321], [5.422, 9.258, 8.396], [1.712, 4.614, 7.536], [3.032, 2.526, 6.803], [6.487, 8.022, 6.347], [5.645, 2.652, 6.285], [4.151, 6.528, 9.77], [9.346, 2.083, 6.26], [3.34, 6.514, 8.376], [2.411, 8.58, 6.35], [6.914, 4.845, 7.544], [7.759, 8.331, 15.052], [8.411, 7.38, 8.083], [0.311, 9.544, 9.942], [9.148, 0.301, 11.585], [1.573, 2.628, 10.646], [0.404, 7.352, 8.479], [8.251, 6.157, 5.76], [1.647, 2.975, 7.558], [6.047, 0.08, 6.194], [1.589, 8.055, 12.296], [5.942, 1.275, 8.53], [6.71, 3.234, 11.505], [10.173, 9.781, 5.935], [5.719, 10.444, 9.416], [8.738, 3.546, 5.776], [4.474, 0.107, 10.454], [0.667, 8.96, 8.5], [5.267, 3.619, 12.072], [0.399, 9.223, 12.553], [4.257, 1.694, 13.682], [5.541, 5.062, 16.778], [2.106, 3.872, 22.746], [9.104, 3.866, 22.752], [0.355, -0.27, 22.454], [0.36, 6.455, 23.847], [5.443, 4.941, 18.942], [7.496, 0.747, 15.148], [7.358, 4.981, 22.467], [9.143, -0.377, 18.804], [7.358, -0.268, 22.461], [5.609, 5.312, 24.278], [0.339, 2.452, 22.263], [3.856, 1.202, 23.847], [9.152, 3.575, 20.541], [2.105, 0.062, 24.264], [3.691, 0.565, 18.398], [5.603, 2.5, 24.232], [3.597, 5.898, 19.255], [2.115, 7.755, 24.21], [3.874, 7.704, 22.259], [0.351, 1.204, 23.846], [5.666, 1.23, 16.886], [3.864, 6.457, 23.846], [6.876, 6.291, 12.359], [9.11, 7.752, 24.224], [7.154, 3.615, 18.427], [2.11, 5.315, 24.27], [2.098, 2.502, 24.213], [5.61, 9.117, 22.742], [0.132, 7.517, 20.174], [9.106, 0.057, 24.272], [3.859, -0.268, 22.452], [5.614, 7.754, 24.222], [7.24, 7.661, 20.061], [6.455, 7.182, 16.331], [5.609, 3.866, 22.755], [4.649, 9.146, 12.761], [4.058, 7.528, 20.229], [2.053, 3.572, 20.581], [7.44, 2.321, 20.127], [5.601, 0.057, 24.27], [7.42, 9.196, 18.549], [0.784, 5.999, 19.113], [7.354, 1.203, 23.854], [3.823, 8.63, 18.573], [9.105, 9.116, 22.745], [5.741, 6.3, 20.567], [9.113, 5.31, 24.276], [3.864, 2.453, 22.266], [0.558, 3.345, 18.49], [3.862, 4.979, 22.462], [3.945, 5.162, 15.628], [8.28, 1.433, 17.908], [5.574, 8.942, 20.515], [2.002, 9.988, 16.58], [9.097, 2.5, 24.23], [7.352, 2.45, 22.269], [2.108, 9.121, 22.739], [9.04, 8.917, 20.593], [0.356, 4.978, 22.461], [2.167, 4.599, 18.581], [2.113, 8.484, 20.536], [2.159, 9.848, 18.836], [9.165, 1.035, 20.231], [8.856, 6.474, 19.968], [6.316, 6.86, 18.317], [5.409, 9.989, 18.303], [5.751, 3.588, 20.58], [0.354, 7.703, 22.261], [7.362, 6.457, 23.854], [0.439, 2.217, 20.16], [7.364, 7.701, 22.264], [9.583, 5.927, 15.479], [0.256, 8.838, 18.681], [2.478, 7.465, 13.454], [0.47, 0.825, 18.219], [0.661, 0.71, 16.348], [4.909, 6.782, 15.009], [3.96, 3.57, 18.423], [7.174, 2.279, 16.666], [9.294, 4.795, 18.546], [3.949, 2.036, 20.047], [5.583, 9.016, 16.484], [9.649, 10.034, 16.378], [4.636, 6.658, 12.679], [1.88, 0.77, 20.285], [5.244, 10.401, 14.52], [7.936, 5.517, 14.587], [6.067, 0.989, 19.659], [8.606, 9.854, 14.453], [9.797, 4.275, 16.24], [7.82, 3.786, 12.538], [2.335, 5.208, 16.674], [8.51, 6.514, 16.923]]}, "notes_on_the_results": {"known_limit": "Where our DFT code holds a lanthanide's 4f shell in the core, it uses pslibrary's PAW files with an added f projector. That projector was set by agreement with VASP, so a repeat in VASP isn't wholly independent. "}, "run_times": ["melt and quench of 2 cells with the learned potential PET-MAD, 64 runs (166 atoms): 2,149 to 7,914 s each on 4 vCPUs (AMD EPYC, Intel Xeon).", "r²SCAN relaxation in our DFT code, 128 runs (166 atoms): 129 to 959 s each on 16 vCPUs (AMD EPYC, Intel Xeon).", "HSE06 single point in our DFT code, 4 runs (166 atoms): 522 to 1,186 s each on 16 vCPUs (AMD EPYC, Intel Xeon)."]}